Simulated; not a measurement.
{"formula": "Y3In3TiS8", "space_group": "R-3m", "property": "plasma frequency and Fermi velocity", "method": {"name": "r²SCAN+rVV10", "program": "The DFT code and BoltzTraP2 26.3.1", "known_error": "In our tests on 28 metals, its plasma frequencies missed the measured ones by 13% in the median and were mostly too high, most of all in the magnets Fe and FeSn, at 1.7 and 2.6 times the measured."}, "notes": ["BoltzTraP2 interpolated the bands from 3588 irreducible k-points. The sums over the Fermi surface are at 300 K, without spin–orbit coupling. The plasma frequency is Drude's, unscreened. All electrons are taken to have one mean free path λ, which isn't calculated. Correlations that make electrons heavier are left out."], "caution": "Some of these results are doubtful; see the notes after them.", "structure": {"cell": {"a": 7.699, "c": 22.014}, "sites": [["Y", "9d", 0.5, 0, 0.5], ["In", "9e", 0.5, 0, 0], ["Ti", "3b", 0, 0, 0.5], ["S", "6c", 0, 0, 0.2359], ["S", "18h", 0.1523, 0.8477, 0.5656]], "relaxed_in": "r²SCAN+rVV10", "starting_structure": "a calculated one from the Alexandria database"}, "values": {"plasma_frequency_eV": 0.26, "rms_fermi_velocity_1e5_m_per_s": 2.07, "resistivity_times_mean_free_path_1e-16_ohm_m2": null, "lowest_plasma_frequency_eV": 0.21, "highest_plasma_frequency_eV": 0.32, "resistivity_times_mean_free_path_along_best_axis_1e-16_ohm_m2": null, "resistivity_times_mean_free_path_along_worst_axis_1e-16_ohm_m2": null}, "ground_state": {"method": "r²SCAN+rVV10", "program": "dft", "energy_above_hull_meV_per_atom": 99, "magnetic_order": "none"}, "notes_on_the_results": {"notes": ["The plasma frequency is 0.21 eV in the ab plane and 0.32 along c, with a root mean square of 0.26. On their own k-mesh, these sums have 0.015 states per eV and atom at the Fermi level.", "The resistivity times λ is 2200 × 10⁻¹⁶ Ω m² in the ab plane and 1300 along c, with a harmonic mean of 1800. A product of over 999 isn't given as a value, since it is only rough, and the k-mesh's noise can make it far too low.", "In this method it has few carriers, whose number rests on a slight overlap of the bands, so these figures are only rough.", "The remaining notes are on the crystal's structure and ground state.", "The ground state's bands, in r²SCAN+rVV10, touch or overlap only slightly, and that functional can close a real gap."]}, "run_times": {"this_property": ["r²SCAN+rVV10 single point with band energies, 13 runs (15 atoms, 4×4×4 k-mesh): from 6 s (bands at 32 k-points) to 70 s (bands at 1,196 k-points) on 16 vCPUs (AMD EPYC), summing to 7.1 min.", "BoltzTraP2, band interpolation and Boltzmann transport, 5 runs (15 atoms, 4 bands): from 2 s (32 irreducible k-points) to 8 s (1,144 irreducible k-points) on 4 vCPUs (AMD EPYC), summing to 17 s.", "BoltzTraP2, band interpolation and Boltzmann transport (15 atoms, 4 bands, 3,588 irreducible k-points): 41 s on 32 vCPUs (AMD EPYC).", "Together these used 2.3 vCPU-hours."]}}